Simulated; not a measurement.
{"formula": "MgAu2Bi", "space_group": "P4/mmm", "property": "relaxed structure and formation energy", "method": {"name": "r²SCAN", "program": "dft", "known_error": "On compounds other than oxides and halides in our tests, it missed measured formation enthalpies by 0.06 eV per atom and volumes by 1.6% on average. Its competing phases and elements may have used any of our builds. Put on one zero, their energies agreed within 0.13 meV per atom in nine of ten, but about one magnetic run in fifty ended in another state."}, "notes": ["A learned potential took the relaxation's first steps, and DFT finished it. No distortion of lower symmetry was looked for, except any that an order of spins or orbitals brings, so the crystal may be unstable against one.", "The values with spin–orbit coupling rest on a further run, with no atom moved. All the others leave it out. In our tests on four compounds of Pb, formation energies lay 0.12 eV per atom below measured enthalpies on average without the coupling, and 0.03 below with it.", "The hull is built from a list of measured and predicted phases of these elements, in the same method. Most of those were relaxed by a learned potential and then loosely by DFT, which in a few left the potential's cell as it was.", "In our tests the cohesive energies of 22 transition metals missed by 0.4 eV per atom on average, and a compound carries its elements' errors in proportion.", "Without spin–orbit coupling, which lowers free atoms of Tl, Pb, Bi and Po, the cohesive energy is too high.", "The states at the Fermi level are averaged over about 0.1 eV.", "The formation energy is relative to hcp Mg, fcc Au and rhombohedral Bi.", "Our list of phases has no other structure of this formula, so none was compared."], "values": {"formation_energy_eV_per_atom": -0.254, "energy_above_hull_meV_per_atom": 104, "cohesive_energy_eV_per_atom": 2.96, "band_gap_eV": 0.0, "states_at_fermi_level_per_eV_per_atom": 0.31, "unenhanced_sommerfeld_coefficient_mJ_per_K2_per_mol_of_atoms": 0.72, "density_g_per_cm3": 12.48, "volume_Å3_per_atom": 20.86, "magnetic_order": "none", "formation_energy_with_spin_orbit_eV_per_atom": -0.228, "band_gap_with_spin_orbit_eV": 0.0, "states_at_fermi_level_with_spin_orbit_per_eV_per_atom": 0.3, "dimensions_of_bonding": 3, "is_polar": false, "nearest_neighbours_Å": {"Mg–Au": 2.82, "Au–Bi": 3.21}, "neighbours": {"Mg": "8 Au at 2.82 Å, 4 Mg at 3.45 Å and 2 Bi at 3.50 Å", "Au": "4 Mg at 2.82 Å, 5 Au (1 at 2.84 and 4 at 3.45 Å) and 4 Bi at 3.21 Å", "Bi": "8 Au at 3.21 Å, 4 Bi at 3.45 Å and 2 Mg at 3.50 Å"}, "lowest_mixture_of_other_formulas": [{"formula": "Mg2Au3", "space_group": "I4/mmm", "share_of_atoms": 0.417, "formation_energy_eV_per_atom": -0.533, "structure_is_from": "Alexandria"}, {"formula": "MgAu3", "space_group": "Cmcm", "share_of_atoms": 0.333, "formation_energy_eV_per_atom": -0.408, "structure_is_from": "the Materials Project"}, {"formula": "Bi", "share_of_atoms": 0.25}], "energy_above_that_mixture_meV_per_atom": 104}, "structure": {"cell": {"a": 3.45, "c": 7.007}, "sites": [["Mg", "1a", 0, 0, 0], ["Au", "2h", 0.5, 0.5, 0.2028], ["Bi", "1b", 0, 0, 0.5]], "relaxed_in": "r²SCAN", "before_relaxation": {"source": "a calculated one from the Alexandria database", "space_group": "P4/mmm", "cell": {"a": 3.48, "c": 7.044}, "sites": [["Mg", "1a", 0, 0, 0], ["Au", "2h", 0.5, 0.5, 0.2053], ["Bi", "1b", 0, 0, 0.5]]}}, "notes_on_the_results": {"notes": ["No lower state came from starting with parallel spins."]}, "run_times": {"relaxation_and_ground_state": ["The learned potential PET-MAD, first guess at the structure, which DFT may not use (4 atoms): 10 s on 4 vCPUs (Intel Xeon).", "r²SCAN single point, 4 runs (4 atoms): from 6 s (384 k-points, light settings) to 10 s (384 k-points, spin-polarised, light settings) on 4 vCPUs (AMD EPYC), summing to 31 s.", "r²SCAN relaxation (4 atoms, 486 k-points, 4 steps): 11 s on 4 vCPUs (AMD EPYC).", "r²SCAN relaxation (4 atoms, 2,560 k-points, 6 steps): 14 s on 16 vCPUs (AMD EPYC).", "r²SCAN single point with band energies (4 atoms, 512 k-points, bands at 228 k-points): 12 s on 4 vCPUs (AMD EPYC).", "r²SCAN single point with density of states (4 atoms, 1,600 k-points): 19 s on 4 vCPUs (AMD EPYC).", "r²SCAN+SOC single point with density of states (4 atoms, 1,600 k-points): 14 s on 16 vCPUs (AMD EPYC).", "Together these used 13 vCPU-minutes."]}}